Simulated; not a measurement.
{"formula": "MnNpSe4", "space_group": "P2/m", "property": "magnetic ground state among collinear orders", "method": {"name": "r²SCAN+rVV10", "program": "dft", "known_error": "On compounds of Ce, Yb and the actinides in our tests, it told rightly whether a magnet has a net moment or is an antiferromagnet in 29 of 41, and gave moments to 30 of 43 that have no magnetic order."}, "notes": ["The moments are spins alone, and a site's is that within a sphere whose radius is about 0.4 of its atom's shortest bond.", "A label such as Se1 counts that element's sites, in the structure's order.", "The values with spin–orbit coupling rest on a further run, with no atom moved and the spins started along c. All the others leave it out. A small change in an actinide's spin doesn't show that the coupling matters little.", "A partly filled 5f shell has several states in r²SCAN, and a calculation can end in one that is up to 0.1 eV per atom above the lowest, with another gap and another ranking of the magnetic orders.", "The moments on neptunium are the spins alone, without the orbital moment, which opposes the spin and is usually as large or larger. The real moments on neptunium, and their order, may be quite different, or they may vanish.", "r²SCAN puts the filled 5f levels of neptunium too high and the empty ones too low, so the real gap may be much wider than r²SCAN's.", "With spin–orbit coupling a gap in r²SCAN+rVV10 is usually too narrow, so it needn't be nearer the real one than the gap without."], "caution": "Some of these results are doubtful; see the notes after them.", "values": {"magnetic_order": "ferromagnetic", "kind_of_order_is_decided_in_this_method": true, "net_moment_μB_per_formula_unit": 6.0, "magnetisation_T": 0.46, "site_moments_μB": {"Mn": 3.48, "Np": 3.02, "Se1": -0.13, "Se2": -0.21}, "with_spin_orbit": {"sizes_of_spin_moments_μB": {"Mn": 3.5, "Np": 2.83, "Se": 0.16}, "net_spin_moment_μB_per_formula_unit": 5.89}, "without_it_on_the_same_k_points": {"sizes_of_spin_moments_μB": {"Mn": 3.48, "Np": 3.02, "Se": 0.17}, "net_spin_moment_μB_per_formula_unit": 6.0}, "list_of_orders": [{"order": "parallel spins", "energy_meV_per_magnetic_atom": 0}, {"order": "spins opposed in none of the Mn–Np pairs at 3.78 Å, none of the Mn–Mn pairs at 3.88 Å and all at 6.02 Å", "energy_meV_per_magnetic_atom": 4.2}, {"order": "spins opposed in 1/4 of the Mn–Np pairs at 3.78 Å, half of the Mn–Mn pairs at 3.88 Å and none at 6.02 Å", "energy_meV_per_magnetic_atom": 40}, {"order": "Mn opposed to Np (spins opposed in all of the Mn–Np pairs at 3.78 Å, none of the Mn–Mn pairs at 3.88 Å and none at 6.02 Å)", "energy_meV_per_magnetic_atom": 203}]}, "structure": {"cell": {"a": 6.494, "b": 3.879, "c": 6.022, "beta": 89.82}, "sites": [["Mn", "1a", 0, 0, 0], ["Np", "1e", 0.5, 0.5, 0], ["Se", "2m", 0.3047, 0, 0.2621], ["Se", "2n", 0.1366, 0.5, 0.7615]], "relaxed_in": "r²SCAN+rVV10", "starting_structure": "a calculated one from the Alexandria database"}, "ground_state": {"method": "r²SCAN+rVV10", "program": "dft", "energy_above_hull_meV_per_atom": 130}, "notes_on_the_results": {"notes": ["By their coarse meshes of k-points, the list's energies can be several meV off.", "This is the lowest state found from 16 collinear starts. The list's distances and energies, per Mn or Np atom, are from rougher runs with fewer k-points, on the structure relaxed from parallel spins. With the two compared states relaxed and with the full k-points, the best other state lies 4.0 meV per Mn or Np atom higher. The list leaves out further states, from +46 up."]}}